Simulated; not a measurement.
{"formula": "ZrPt12In3", "space_group": "P4/mmm", "property": "electric field gradients and quadrupole couplings", "method": {"name": "r²SCAN", "program": "dft", "known_error": "These runs use's own PAW data, which differ from the ground state's."}, "notes": ["The gradients are for atoms at rest. Vzz is the tensor's principal value of largest size. A coupling is the size of eQVzz/h, for the isotope's tabulated quadrupole moment Q (Stone, IAEA, INDC(NDS)-0833, 2021). A site's number counts its element's sites in the structure's order.", "Spin–orbit coupling is left out, which can move the gradients at and beside Pt and In. In our tests it moved some heavy elements' by next to nothing, and Bi's in Bi₂Se₃ by over half."], "caution": "Some of these results are doubtful; see the notes after them.", "structure": {"cell": {"a": 4.019, "c": 16.041}, "sites": [["Zr", "1a", 0, 0, 0], ["Pt", "1c", 0.5, 0.5, 0], ["Pt", "1d", 0.5, 0.5, 0.5], ["Pt", "2h", 0.5, 0.5, 0.2495], ["Pt", "4i", 0, 0.5, 0.1232], ["Pt", "4i", 0, 0.5, 0.3753], ["In", "1b", 0, 0, 0.5], ["In", "2g", 0, 0, 0.252]], "relaxed_in": "r²SCAN", "starting_structure": "a calculated one from the Alexandria database"}, "values": {"sites": {"Zr": {"Vzz_1e21_V_per_m2": -0.62, "asymmetry": 0.0, "isotope": "91Zr", "quadrupole_coupling_size_MHz": 2.64, "highest_NQR_line_MHz": 0.791}, "Pt1": {"Vzz_1e21_V_per_m2": -11.9, "asymmetry": 0.0, "Vzz_axis": "along c"}, "Pt2": {"Vzz_1e21_V_per_m2": -8.86, "asymmetry": 0.0, "Vzz_axis": "along c"}, "Pt3": {"Vzz_1e21_V_per_m2": -8.46, "asymmetry": 0.0, "Vzz_axis": "along c"}, "Pt4": {"Vzz_1e21_V_per_m2": -9.06, "asymmetry": 0.04, "Vzz_axis": "at right angles to c"}, "Pt5": {"Vzz_1e21_V_per_m2": -10.7, "asymmetry": 0.08, "Vzz_axis": "at right angles to c"}, "In1": {"Vzz_1e21_V_per_m2": null}, "In2": {"Vzz_1e21_V_per_m2": 0.78, "asymmetry": 0.0, "isotope": "115In", "quadrupole_coupling_size_MHz": 14.6, "highest_NQR_line_MHz": 2.43}}}, "ground_state": {"method": "r²SCAN", "program": "dft", "energy_above_hull_meV_per_atom": 0, "magnetic_order": "none"}, "notes_on_the_results": {"notes": ["In 10²¹ V/m², Vzz comes out as +0.01 (asymmetry 0.00) at In1. That isn't given as a value, since it changes much with the k-points.", "At Pt2, a coarser mesh of k-points changes the gradient by 5%.", "By Löwdin's projections in the DFT code, Pt1's d orbitals hold 8.96 electrons, and dxy + dx²−y² − (dxz + dyz)/2 − dz² is 0.00, with z along the axis of Vzz; Pt4's d orbitals hold 9.00 electrons, and dxy + dx²−y² − (dxz + dyz)/2 − dz² is +0.04, with z along the axis of Vzz; Pt5's d orbitals hold 9.02 electrons, and dxy + dx²−y² − (dxz + dyz)/2 − dz² is +0.06, with z along the axis of Vzz. These counts move charge from anions to cations, so they compare only between sites with like neighbours, and to about 0.03 electron. A positive imbalance makes Vzz more positive, but uneven p orbitals, which aren't counted, often outweigh it.", "The gradient at Pt1, Pt2, Pt3, Pt4 and Pt5 is what is left of large parts that cancel.", "At Zr and In2, a coarser mesh of k-points may change the gradient by up to a quarter, or by 0.04 × 10²¹ V/m² where it is small.", "We haven't compared a gradient at Pt1, Pt2, Pt3, Pt4 and Pt5 with measurement, so the known error doesn't cover it."]}, "run_times": {"this_property": ["r²SCAN single point with electric field gradients (16 atoms, 726 k-points): 2.4 min on 4 vCPUs (Intel Xeon).", "r²SCAN single point with electric field gradients on a coarser k-mesh as a check (16 atoms, 324 k-points): 39 s on 4 vCPUs (Intel Xeon).", "r²SCAN single point (16 atoms, 864 k-points): 43 s on 16 vCPUs (Intel Xeon).", "Together these used 24 vCPU-minutes."]}}